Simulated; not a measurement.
{"material": "amorphous Si₉Te₆₂Se₂₉", "nominal_atomic_percent": {"Se": 29.0, "Si": 9.0, "Te": 62.0}, "how_its_cells_were_made": "A learned potential (a NEP) cooled 6 melts of about 100 atoms (starting temperature 1200 K) at 0.7 K/ps, under 0.3 GPa, and another, PET-MAD, annealed them. VASP, in r²SCAN+rVV10 without spin, then relaxed each glass's atoms and volume at 0 K. The melts were cooled under a load, which was chosen to bring six trial glasses near their measured densities. So fast a quench leaves more disorder than a real glass has, and the composition may really crystallise or unmix.", "cell": "Number 2 of 6. One cell's values scatter about the glass's.", "atoms_in_the_cell": {"Se": 29, "Si": 9, "Te": 62}, "structure": {"method": "A learned potential's quench, last relaxed in r²SCAN+rVV10 by our DFT code.", "cubic_cell_side_angstrom": 15.1, "positions_angstrom": {"Se": [[1.24, 2.54, 9.97], [12.63, 10.35, 2.63], [7.59, 6.06, 3.92], [9.2, 12.85, 0.17], [1.94, 5.03, 12.78], [12.48, 3.12, 10.07], [12.07, 6.55, 13.13], [9.27, 9.28, 2.29], [0.69, 14.9, 13.26], [2.77, 3.01, 3.48], [0.0, 8.15, 14.08], [5.57, 3.89, 1.46], [12.69, 9.52, 11.32], [14.0, 6.84, 1.65], [5.66, 14.03, 14.11], [10.26, 12.02, 11.72], [10.8, 9.67, 14.51], [14.97, 6.68, 10.57], [9.14, 8.44, 11.28], [5.22, 0.32, 2.68], [10.85, 1.5, 12.24], [2.54, 13.25, 1.09], [5.89, 11.99, 1.82], [13.8, 9.5, 5.67], [7.89, 6.83, 14.56], [7.19, 10.53, 13.62], [3.16, 1.7, 14.94], [9.18, 4.74, 12.07], [3.75, 15.02, 11.07]], "Si": [[9.39, 11.23, 13.66], [8.01, 6.71, 12.27], [13.84, 7.72, 12.22], [4.13, 2.17, 1.88], [4.75, 13.85, 1.11], [1.6, 0.09, 0.27], [6.99, 12.37, 14.96], [8.39, 4.59, 14.25], [11.06, 8.51, 12.56]], "Te": [[9.09, 9.62, 4.7], [12.05, 1.07, 14.45], [12.57, 0.28, 4.91], [12.4, 2.91, 4.04], [5.48, 8.92, 3.81], [6.31, 8.15, 7.5], [10.14, 6.5, 1.91], [14.76, 1.38, 7.11], [3.07, 2.96, 11.76], [8.26, 1.01, 7.38], [5.98, 4.76, 9.36], [5.22, 6.0, 5.17], [3.06, 3.47, 7.14], [1.64, 0.7, 3.99], [0.76, 12.56, 4.58], [3.11, 10.56, 6.81], [7.28, 2.57, 10.85], [4.9, 10.66, 11.08], [14.85, 4.04, 13.71], [4.77, 12.72, 7.4], [2.28, 8.95, 13.24], [6.28, 3.16, 14.13], [2.6, 5.88, 8.37], [13.52, 13.91, 13.94], [7.61, 13.05, 4.66], [12.35, 6.31, 3.58], [8.64, 15.09, 3.12], [10.7, 4.04, 5.95], [1.7, 7.28, 6.14], [12.9, 6.89, 8.93], [1.07, 8.6, 2.79], [2.83, 6.68, 1.82], [11.72, 10.98, 5.09], [1.83, 11.63, 13.21], [10.46, 7.81, 6.83], [10.47, 10.33, 7.87], [8.36, 3.68, 4.39], [13.71, 4.55, 7.7], [14.07, 12.44, 2.45], [5.64, 6.59, 11.45], [6.79, 10.53, 9.04], [15.04, 5.35, 5.25], [14.28, 10.33, 7.99], [2.61, 9.9, 9.7], [11.18, 14.1, 2.84], [1.86, 0.1, 9.48], [8.29, 13.53, 10.89], [4.89, 8.31, 1.18], [12.39, 1.13, 8.59], [5.74, 3.42, 6.24], [8.99, 13.5, 7.03], [13.1, 13.77, 9.85], [8.24, 6.27, 8.15], [0.91, 11.95, 10.54], [14.9, 0.77, 1.87], [14.47, 13.08, 7.32], [3.12, 10.59, 3.83], [3.36, 15.04, 6.79], [10.01, 3.75, 0.83], [6.11, 0.59, 9.25], [8.55, 0.45, 12.78], [14.95, 4.4, 1.29]]}}, "density": {"method": "The volume that VASP's r²SCAN+rVV10 gave after the learned potential's quench.", "known_error": "It was about 4% under the measured density in 32 chalcogenide glasses and films.", "g_per_cm3": 5.04}, "thermal_conductivity": {"method": "Calculated by the harmonic theory of Allen and Feldman, in r²SCAN+rVV10 without spin, by our plane-wave PAW DFT code. That relaxed the cell's atoms again at its volume, to 0.003 eV/Å, and found its force constants by perturbation theory, at 300 eV and Γ. They were interpolated to 4×4×4 wavevectors. The long-ranged forces of the Born charges are left out in this cell, where the filled and empty levels at that k-point, which may be a defect's, lie within 0.5 eV, and the levels there are smeared by 0.05 eV. A mode's diffusivity sums its couplings to the others by the heat flux, and we gave that sum's delta function a Gaussian's standard deviation of 0.29 meV, which is four spacings of the lower half of the modes. The modes have Bose–Einstein statistics, and the structure is frozen at every temperature. Anharmonicity, the long free paths of sound waves, any electrons' heat and a film's interfaces are left out.", "known_error": "It usually reads low, and it failed its check on changes. For about 35 chalcogenide glasses and films at room temperature, it gave a median of about 0.75 of the measured value, and 0.6 to 1.15 for eight in ten. Most bulk selenides read about 0.7, as did Ge₂Sb₂Te₅, the best-measured film, while one laboratory's films and two Te-rich glasses mostly read high. It followed the changes among bulk Ge–Ga–Se glasses, but among like tellurides it did worse than assuming none. Other temperatures are unchecked, and many such glasses soften or crystallise below 600 K.", "at_300_k_w_per_m_k": 0.118, "along_x_y_and_z_at_300_k_w_per_m_k": [0.121, 0.117, 0.116], "by_temperature_w_per_m_k": {"100 K": 0.112, "150 K": 0.115, "200 K": 0.117, "250 K": 0.118, "300 K": 0.118, "400 K": 0.119, "500 K": 0.119, "600 K": 0.119}}, "run_times": ["r²SCAN+rVV10 relaxation, perturbation theory and Allen–Feldman sums in our DFT code (100 atoms): 3,321 s on 16 vCPUs (AMD EPYC)."]}